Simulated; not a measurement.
{"formula": "CsCOF3", "space_group": "P2_1/c", "property": "phonon spectrum", "method": {"name": "harmonic phonons by finite displacements in r²SCAN", "program": "The DFT code for the forces and phonopy 4.13 for the interpolation, with our own scripts for the force constants and sums", "known_error": "In our tests of r²SCAN on insulators without moments, the highest optical frequency at Γ, without any longitudinal shift, was typically 1.3% from the measured one (91 crystals) and the entropy at 298 K 1.2% (62), with nine in ten within about 6 and 4%, but one soft polar mode was 30% too low."}, "notes": ["The force constants are from frozen waves at 8 distinct wavevectors, on a superlattice that is at least 11 Å across. One further wave was calculated apart, and the interpolation doesn't use it.", "The LO–TO splitting is from Born charges and ε∞ found by perturbation theory with r²SCAN.", "The optical frequencies at Γ are without the shift of the longitudinal modes.", "The sums over the modes are given whether or not the crystal survives to each temperature, and leave out anharmonicity and thermal expansion.", "An instability between the calculated wavevectors could be missed, as could a weak one to a uniform strain.", "The Debye temperature is that of a Debye spectrum with the same mean frequency, and can lie far from the usual one, which rests on the sound waves.", "Wavevectors q are in the reciprocal axes of the conventional cell.", "The remaining notes are on the crystal's structure and ground state.", "The gap of a halide in r²SCAN is typically 25 to 35% too narrow, by our tests."], "caution": "Some of these results are doubtful; see the notes after them.", "structure": {"cell": {"a": 5.906, "b": 7.764, "c": 9.513, "beta": 90.67}, "sites": [["Cs", "4e", 0.2289, 0.1567, 0.1811], ["C", "4e", 0.2397, 0.7062, 0.0645], ["O", "4e", 0.0689, 0.7076, 0.5818], ["F", "4e", 0.2659, 0.6282, 0.9324], ["F", "4e", 0.2746, 0.5668, 0.1582], ["F", "4e", 0.4504, 0.703, 0.5797]], "relaxed_in": "r²SCAN", "starting_structure": "a calculated one from the Materials Project"}, "values": {"has_imaginary_modes": false, "highest_frequency_cm-1": 1629, "optical_frequencies_at_gamma_cm-1": [18, 32, 34, 36, 36, 39, 41, 42, 45, 46, 46, 54, 55, 60, 63, 68, 76, 82, 83, 84, 84, 85, 87, 89, 90, 105, 106, 106, 111, 115, 117, 119, 126, 411, 411, 412, 415, 416, 416, 416, 417, 546, 550, 552, 553, 575, 575, 579, 579, 586, 586, 586, 587, 793, 793, 797, 798, 854, 857, 865, 885, 893, 901, 914, 975, 1571, 1573, 1583, 1591], "highest_longitudinal_frequency_at_gamma_cm-1": 1629, "frequencies_at_zone_boundary_cm-1": {"q = (0, 1/2, 0)": [18, 18, 20, 20, 34, 34, 38, 38, 40, 40, 53, 53, 55, 55, 57, 57, 60, 60, 71, 71, 81, 81, 84, 84, 87, 87, 92, 92, 105, 105, 112, 112, 115, 115, 125, 125, 411, 411, 413, 413, 416, 416, 416, 416, 549, 549, 554, 554, 575, 575, 579, 579, 586, 586, 587, 587, 795, 795, 796, 796, 863, 863, 887, 887, 906, 906, 945, 945, 1578, 1578, 1597, 1597], "q = (0, 0, 1/2)": [20, 20, 25, 25, 33, 33, 35, 35, 41, 41, 41, 41, 50, 50, 57, 57, 61, 61, 62, 62, 82, 82, 85, 85, 86, 86, 90, 90, 105, 105, 108, 108, 117, 117, 138, 138, 411, 411, 413, 413, 416, 416, 417, 417, 548, 548, 552, 552, 575, 575, 580, 580, 586, 586, 586, 586, 793, 793, 797, 797, 855, 855, 880, 880, 900, 900, 978, 978, 1573, 1573, 1587, 1587], "q = (1/2, 0, 0)": [22, 23, 28, 29, 32, 34, 34, 38, 38, 38, 42, 44, 44, 50, 57, 60, 62, 63, 66, 69, 78, 82, 84, 84, 87, 88, 91, 93, 110, 110, 111, 112, 115, 117, 118, 121, 411, 411, 412, 413, 415, 416, 419, 420, 547, 549, 554, 556, 575, 577, 577, 580, 586, 586, 586, 587, 798, 799, 806, 811, 861, 866, 876, 883, 888, 894, 924, 937, 1586, 1589, 1602, 1623], "q = (1/2, 1/2, 0)": [24, 24, 31, 31, 37, 37, 39, 39, 42, 42, 47, 47, 50, 50, 57, 57, 60, 60, 68, 68, 79, 79, 86, 86, 88, 88, 91, 91, 109, 109, 112, 112, 116, 116, 118, 118, 411, 411, 412, 412, 415, 415, 419, 419, 549, 549, 553, 553, 576, 576, 579, 579, 586, 586, 587, 587, 797, 797, 805, 805, 856, 856, 890, 890, 901, 901, 926, 926, 1575, 1575, 1625, 1625], "q = (1/2, 0, 1/2)": [27, 27, 31, 31, 33, 33, 34, 34, 38, 38, 39, 39, 55, 55, 57, 57, 60, 60, 63, 63, 81, 81, 85, 85, 88, 88, 93, 93, 110, 110, 112, 112, 115, 115, 118, 118, 411, 411, 412, 412, 418, 418, 418, 418, 549, 549, 554, 554, 576, 576, 579, 579, 586, 586, 586, 586, 802, 802, 804, 804, 864, 864, 875, 875, 909, 909, 921, 921, 1592, 1592, 1604, 1604], "q = (0, 1/2, 1/2)": [27, 27, 28, 28, 31, 31, 37, 37, 42, 42, 46, 46, 56, 56, 57, 57, 64, 64, 67, 67, 78, 78, 82, 82, 90, 90, 90, 90, 105, 105, 108, 108, 121, 121, 126, 126, 412, 412, 412, 412, 416, 416, 416, 416, 549, 549, 553, 553, 575, 575, 580, 580, 586, 586, 586, 586, 795, 795, 796, 796, 870, 870, 875, 875, 906, 906, 954, 954, 1583, 1583, 1589, 1589], "q = (1/2, 1/2, 1/2)": [29, 29, 29, 29, 36, 36, 37, 37, 46, 46, 50, 50, 54, 54, 55, 55, 60, 60, 64, 64, 80, 80, 83, 83, 90, 90, 91, 91, 109, 109, 113, 113, 116, 116, 117, 117, 411, 411, 412, 412, 417, 417, 417, 417, 549, 549, 553, 553, 576, 576, 579, 579, 586, 586, 586, 586, 798, 798, 804, 804, 858, 858, 890, 890, 907, 907, 920, 920, 1577, 1577, 1621, 1621]}, "dispersion_cm-1": {"(ζ, 0, 0)": {"ζ = 0": [0, 0, 0, 18, 32, 34, 35, 37, 39, 41, 43, 45, 46, 46, 54, 60, 63, 65, 68, 76, 82, 83, 84, 85, 85, 87, 89, 90, 105, 106, 106, 115, 116, 119, 126, 134, 411, 411, 412, 415, 415, 416, 416, 417, 546, 550, 553, 557, 575, 575, 579, 579, 586, 586, 586, 587, 793, 797, 797, 813, 854, 865, 879, 885, 893, 901, 914, 975, 1573, 1583, 1591, 1629], "ζ = 1/4*": [13, 19, 21, 30, 31, 34, 35, 38, 39, 40, 41, 44, 47, 51, 54, 56, 63, 64, 67, 69, 81, 82, 82, 84, 87, 88, 90, 91, 107, 107, 110, 112, 116, 118, 122, 129, 411, 411, 411, 414, 416, 416, 418, 418, 547, 549, 554, 557, 575, 576, 578, 579, 586, 586, 586, 587, 796, 798, 802, 812, 859, 863, 878, 886, 888, 898, 916, 959, 1579, 1591, 1592, 1627], "ζ = 1/2": [22, 23, 28, 29, 32, 34, 34, 38, 38, 38, 42, 44, 44, 50, 57, 60, 62, 63, 66, 69, 78, 82, 84, 84, 87, 88, 91, 93, 110, 110, 111, 112, 115, 117, 118, 121, 411, 411, 412, 413, 415, 416, 419, 420, 547, 549, 554, 556, 575, 577, 577, 580, 586, 586, 586, 587, 798, 799, 806, 811, 861, 866, 876, 883, 888, 894, 924, 937, 1586, 1589, 1602, 1623]}, "(0, ζ, 0)": {"ζ = 0": [0, 0, 0, 18, 33, 34, 35, 36, 39, 41, 43, 45, 46, 47, 54, 55, 60, 63, 69, 76, 83, 84, 84, 85, 86, 87, 90, 95, 105, 106, 111, 115, 117, 119, 121, 132, 411, 411, 412, 415, 415, 416, 416, 417, 550, 552, 552, 553, 575, 575, 579, 579, 586, 586, 586, 587, 793, 793, 797, 797, 857, 865, 885, 893, 901, 912, 914, 976, 1571, 1583, 1591, 1600], "ζ = 1/4*": [10, 11, 17, 27, 30, 34, 37, 38, 38, 41, 45, 49, 49, 54, 55, 56, 60, 62, 70, 74, 82, 83, 83, 84, 87, 87, 89, 95, 105, 106, 111, 114, 116, 119, 121, 130, 411, 412, 412, 414, 415, 416, 416, 417, 549, 550, 553, 554, 575, 575, 579, 579, 586, 586, 586, 587, 793, 794, 797, 797, 859, 865, 885, 892, 900, 910, 925, 966, 1573, 1582, 1593, 1599], "ζ = 1/2": [18, 18, 20, 20, 34, 34, 38, 38, 40, 40, 53, 53, 55, 55, 57, 57, 60, 60, 71, 71, 81, 81, 84, 84, 87, 87, 92, 92, 105, 105, 112, 112, 115, 115, 125, 125, 411, 411, 413, 413, 416, 416, 416, 416, 549, 549, 554, 554, 575, 575, 579, 579, 586, 586, 587, 587, 795, 795, 796, 796, 863, 863, 887, 887, 906, 906, 945, 945, 1578, 1578, 1597, 1597]}, "(0, 0, ζ)": {"ζ = 0": [0, 0, 0, 18, 32, 34, 35, 39, 40, 41, 43, 46, 46, 47, 54, 57, 60, 63, 68, 76, 82, 83, 84, 84, 85, 88, 89, 90, 105, 106, 106, 111, 115, 119, 126, 146, 411, 411, 412, 415, 415, 416, 416, 417, 546, 550, 552, 553, 575, 575, 579, 581, 586, 586, 586, 587, 793, 793, 797, 797, 854, 858, 865, 885, 893, 914, 975, 980, 1573, 1573, 1583, 1591], "ζ = 1/4*": [10, 13, 23, 24, 30, 33, 33, 37, 40, 41, 41, 45, 45, 53, 55, 56, 59, 62, 65, 71, 82, 83, 84, 85, 85, 87, 89, 91, 105, 106, 107, 110, 116, 118, 131, 144, 411, 411, 412, 415, 416, 416, 416, 417, 547, 549, 552, 553, 575, 575, 579, 581, 586, 586, 586, 587, 793, 793, 797, 797, 854, 856, 870, 889, 889, 910, 976, 980, 1573, 1573, 1585, 1590], "ζ = 1/2": [20, 20, 25, 25, 33, 33, 35, 35, 41, 41, 41, 41, 50, 50, 57, 57, 61, 61, 62, 62, 82, 82, 85, 85, 86, 86, 90, 90, 105, 105, 108, 108, 117, 117, 138, 138, 411, 411, 413, 413, 416, 416, 417, 417, 548, 548, 552, 552, 575, 575, 580, 580, 586, 586, 586, 586, 793, 793, 797, 797, 855, 855, 880, 880, 900, 900, 978, 978, 1573, 1573, 1587, 1587]}}, "density_of_states": {"bin_width_cm-1": 100, "percent_of_modes": [39, 11, 0, 0, 11, 17, 0, 4, 8, 5, 0, 0, 0, 0, 0, 4, 2]}, "mean_frequency_cm-1": 408, "mean_frequency_by_element_cm-1": {"Cs": 57, "C": 908, "O": 524, "F": 321}, "debye_temperature_of_the_mean_frequency_K": 783, "widest_gap_cm-1": 591, "branch_groups": [{"branches": 28, "range_cm-1": [0, 96], "kinetic_energy_percent": {"F": 51, "Cs": 39}}, {"branches": 8, "range_cm-1": [103, 146], "kinetic_energy_percent": {"O": 43, "F": 38, "Cs": 12}}, {"branches": 8, "range_cm-1": [411, 420], "kinetic_energy_percent": {"F": 82, "O": 18}}, {"branches": 4, "range_cm-1": [546, 557], "kinetic_energy_percent": {"F": 79, "O": 20}}, {"branches": 8, "range_cm-1": [575, 587], "kinetic_energy_percent": {"F": 77, "O": 20}}, {"branches": 4, "range_cm-1": [793, 813], "kinetic_energy_percent": {"F": 50, "O": 28, "C": 22}}, {"branches": 8, "range_cm-1": [853, 980], "kinetic_energy_percent": {"C": 82}}, {"branches": 4, "range_cm-1": [1571, 1629], "kinetic_energy_percent": {"C": 62, "O": 37}}], "zero_point_energy_meV_per_atom": 75.9, "vibrational_free_energy_meV_per_atom": {"50 K": 74, "100 K": 68, "200 K": 48, "298 K": 20, "600 K": -99, "1000 K": -310}, "vibrational_entropy_J_per_K_mol_atoms": {"50 K": 7.6, "100 K": 14.8, "200 K": 24.0, "298 K": 30.6, "600 K": 44.6, "1000 K": 56.3}, "isochoric_heat_capacity_J_per_K_mol_atoms": {"50 K": 8.9, "100 K": 11.7, "200 K": 15.1, "298 K": 17.8, "600 K": 22.0, "1000 K": 23.7}, "isochoric_specific_heat_at_298_K_J_per_g_K": 0.491, "mean_on_site_force_constant_N_per_m": {"Cs": 32, "C": 726, "O": 479, "F": 193}, "rms_displacement_along_one_axis_at_298_K_Å": null, "rms_displacement_along_one_axis_at_0_K_Å": null, "rms_displacement_by_axis_at_298_K_Å": null}, "ground_state": {"method": "r²SCAN", "program": "dft", "energy_above_hull_meV_per_atom": 0, "magnetic_order": "none"}, "notes_on_the_results": {"notes": ["No mode is imaginary at the wavevectors that were calculated. Between them the interpolation dips to 17i cm⁻¹ in a few modes, which is probably its own error. Calculated directly at q = (1/5, 0, −2/5), where it gave 16i, the lowest mode is 17 cm⁻¹. At its other dips, calculated directly, the lowest mode is 14 cm⁻¹ at q = (1/8, 1/4, −1/8).", "The zone's boundary is listed only where a wave doubles the cell. The softest mode there has 46% of its kinetic energy on Cs and 43% on F. F moves furthest.", "The displacements are unsettled and may be far off, and the sums at 50 to 200 K are less sure than the rest, since they rest on the longest waves, which the interpolation makes too soft.", "The dispersion's lines are in the reciprocal axes of the conventional cell, and run from Γ up to the wave that doubles the primitive cell. A point with * is interpolated, which is least sure for the lowest branches, and can make a real mode imaginary. At ζ = 0 the longitudinal modes have their shift for that direction. Here the interpolation may well make the lowest modes too soft."]}, "run_times": {"this_property": ["r²SCAN single point, 3 runs (24 atoms): from 17 s (32 k-points) to 23 s (45 k-points) on 4 vCPUs (AMD EPYC), summing to 58 s.", "r²SCAN single point, 216 runs: from 8 s (24 atoms, 32 k-points) to 90 s (192 atoms, 4 k-points) on 16 vCPUs (AMD EPYC), summing to 1.7 h.", "r²SCAN DFPT permittivity and Born charges with their ground state (24 atoms, 24 k-points, further k-points of its own for the field's response): 20 s on 16 vCPUs (AMD EPYC).", "phonopy, phonon spectrum and thermal properties from given force constants (24 atoms): 6 s on 4 vCPUs (AMD EPYC).", "phonopy, phonon density of states from given force constants (24 atoms): 3 s on 4 vCPUs (AMD EPYC).", "phonopy, phonon dispersion from given force constants (24 atoms): 3 s on 4 vCPUs (AMD EPYC).", "Together these used 27 vCPU-hours."]}}